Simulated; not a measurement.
{"formula": "BaNiCo2F8", "space_group": "P-1", "property": "orbital make-up of the electronic states", "method": {"name": "r²SCAN+U (U = 2.4 eV on Ni and 2.3 eV on Co), with Löwdin's projections of the states", "program": "our DFT code", "known_error": "In our tests on eleven compounds of Cr to Ni, VASP's U, which acts on other orbitals than our DFT code's, gave the d states 1 to 9 points more of the valence edge, in one made the lowest empty state another band's, and moved the d states' centre up by up to 0.4 eV and the anion's p down by up to 0.6 in the five where those were compared, while another choice of orbitals often changes a share by 10 to 60% of itself."}, "notes": ["Our DFT code projects the states on free atoms' orbitals, made orthogonal by Löwdin's method, and our own script averages over energy, so counts and shares are approximate.", "A shell's centre is the mean energy of the middle 80% of its filled states, over all its element's atoms, and its marks are the means around their 10% and 90% points. Its count includes its share of the bonds, so a formally empty shell has one too.", "What a shell has below the lowest energy that is counted, as in the 2s bands of N, O and F, is left out, so its count can be short.", "Energies are from the valence-band top, and states are counted down to −12 eV, or −17 for Ba 5p. A shell may have gaps between its marks, so its centre is a mean and needn't be a level. Weight in a distant band can pull a mark far out, and the centre too.", "The U lowers the filled states of the shell that it acts on and raises the empty ones, so these figures depend on its size.", "The shares of the highest filled and the lowest empty state are means over any states that are degenerate with them. Those within 0.3 eV can differ, since a flatter band nearby can outweigh that state.", "The rest of the states lies in shells that aren't named, such as most elements' outer s, or in no orbital, as between the atoms. At the lowest empty state it is so large that the named shells are a poor description. Most metals' empty p shells aren't projected on, so their neighbours' counts and shares take in part of that weight.", "The empty d shell of Ba is projected on for the shares, and not for the counts.", "The d shell of Ba is wide enough to take in part of the neighbours' states, so its weight in the filled states can be too high.", "These states are calculated without spin–orbit coupling, which would split Ba 5p.", "The remaining notes are on the crystal's structure and ground state.", "In our tests on five chlorides and bromides, the gap in r²SCAN with a U was up to 1.5 eV too narrow. We have tested no fluoride, whose gap may be several eV too narrow.", "r²SCAN+U can choose the wrong magnetic order, or give one to a crystal that really has none."], "caution": "The crystal's structure or ground state is in some doubt; see the notes after the results.", "values": {"filled_shells": {"Ba 5p": {"electrons_per_atom": 5.9, "centre_eV": -10.43, "lower_mark_eV": -10.6, "upper_mark_eV": -9.0}, "Ni 3d": {"electrons_per_atom": 8.1, "centre_eV": -2.42, "lower_mark_eV": -5.4, "upper_mark_eV": -1.1}, "Co 3d": {"electrons_per_atom": 7.1, "centre_eV": -2.26, "lower_mark_eV": -5.3, "upper_mark_eV": -0.1}, "F 2p": {"electrons_per_atom": 5.8, "centre_eV": -3.59, "lower_mark_eV": -5.5, "upper_mark_eV": -1.8}}, "shares_within_0.3_eV_of_the_valence_band_top_percent": {"Co 3d": 82, "F 2p": 16, "Ni 3d": 1, "the rest": 1}, "shares_within_0.3_eV_of_the_conduction_band_bottom_percent": {"Co 3d": 89, "F 2p": 3, "Ba 5d": 1, "the rest": 6}, "shares_of_the_highest_filled_state_percent": {"Co 3d": 81, "F 2p": 17, "Ni 3d": 2}, "shares_of_the_lowest_empty_state_percent": {"Co 3d": 50, "F 2p": 3, "Ba 5d": 2, "the rest": 45}}, "structure": {"cell": {"a": 4.466, "b": 4.938, "c": 7.733, "alpha": 94.24, "beta": 93.21, "gamma": 92.62}, "sites": [["Ba", "1a", 0, 0, 0], ["Ni", "1b", 0, 0, 0.5], ["Co", "2i", 0.4807, 0.5303, 0.6927], ["F", "2i", 0.1384, 0.2361, 0.3182], ["F", "2i", 0.1827, 0.2318, 0.7131], ["F", "2i", 0.3369, 0.7326, 0.4866], ["F", "2i", 0.454, 0.7275, 0.9175]], "relaxed_in": "r²SCAN+U (U = 2.4 eV on Ni and 2.3 eV on Co)", "starting_structure": "a calculated one from the Alexandria database"}, "ground_state": {"method": "r²SCAN+U", "program": "our DFT code", "energy_above_hull_meV_per_atom": 107, "magnetic_order": "antiferromagnetic"}, "notes_on_the_results": {"notes": ["The highest energy at which Ba 5p holds most of the states is −10.26 eV, and the next band begins 3.90 eV above that.", "The remaining notes are on the crystal's structure and ground state.", "The electrons with a U may settle in several states, and this is the lowest that a search found in this cell."]}, "run_times": {"this_property": ["Our DFT code, r²SCAN+U single point with density of states, 2 runs (24 atoms, 90 k-points, 572-point k-mesh for the density of states, spin-polarised): 1.8 to 2.0 min each on 16 vCPUs (AMD EPYC).", "Of these, the runs added for the analysis of the shells (methods run: r²SCAN+U) used 29 vCPU-minutes.", "Of these, the runs added for the analysis of the band edges (methods run: r²SCAN+U) used 32 vCPU-minutes.", "A calculation may also rest on runs that weren't added for it."]}}